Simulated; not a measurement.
{"formula": "YMg5Rh6", "space_group": "Cmmm", "property": "surface energy and work function", "of": {"face": "(0 1 0)", "terminations": ["YMgRh2, with Mg2Rh2 at 2.25 Å beneath it as cut", "Mg2Rh2, with Mg2Rh2 at 2.15 Å beneath it as cut"]}, "method": {"name": "r²SCAN on a slab", "program": "dft", "known_error": "In our r²SCAN tests, work functions were 0.2 eV too low on average and up to 0.7 (37 faces of 16 crystals), and five elements' mean surface energies within 21% of measurement; compounds' are untested."}, "notes": ["The surface stress is rough: in our test on one face of a metal, it went from 0.8 to 1.9 N/m with the mesh and the thickness.", "The slab's two sides differ, so its energy and stress are their means, and any pair of numbers is in the order of the terminations.", "The slab is bare and stoichiometric. A learned potential (PET-OMat) chose its cut and starting positions, from which r²SCAN relaxed it, with its middle held. A reconstruction may have been missed, and no other thickness was tried."], "structure": {"cell": {"a": 4.447, "b": 13.326, "c": 6.322}, "sites": [["Y", "2a", 0, 0, 0], ["Mg", "2d", 0, 0, 0.5], ["Mg", "4i", 0, 0.3294, 0], ["Mg", "4j", 0, 0.3334, 0.5], ["Rh", "4l", 0, 0.5, 0.2623], ["Rh", "8n", 0, 0.1698, 0.2569]], "relaxed_in": "r²SCAN", "starting_structure": "a calculated one from the Alexandria database", "slab": {"atoms": 24, "thickness_A": 13.3, "surface_cell": {"a": 4.45, "b": 6.32, "gamma": 90.0}}}, "values": {"mean_surface_energy_J_per_m2": 1.62, "work_function_eV": [3.84, 4.28], "mean_tensile_surface_stress_averaged_over_directions_N_per_m": 1.8, "outer_atoms_move_out_from_slab_middle_A": [{"Y": 0.19, "Mg": -0.08, "Rh": -0.17}, {"Mg": 0.05, "Rh": -0.12}]}, "ground_state": {"method": "r²SCAN", "program": "dft", "energy_above_hull_meV_per_atom": 1, "magnetic_order": "none"}, "notes_on_the_results": {"notes": ["The cut breaks 21.3 Mg–Rh (2.68 to 2.81 Å), 14.2 Rh–Rh (3.17 Å), 7.1 Mg–Mg (3.14 Å), 7.1 Y–Mg (3.18 Å) and 7.1 Y–Rh (2.79 Å) bonds per nm², for the two new faces together.", "Another cut of this face gives 1.67 J/m²."]}, "run_times": {"this_property": ["The learned potential PET-OMat, first guess at the structure, which DFT may not use (12 atoms): 11 s on 4 vCPUs (AMD EPYC).", "The learned potential PET-OMat, screening and relaxations of candidate slabs, 3 runs (at most 112 atoms): from 30 s (1 face) to 4.9 min (14 faces) on 16 vCPUs (AMD EPYC), summing to 6.3 min.", "r²SCAN relaxation in a fixed cell, 5 runs (cell with vacuum): from 28 s (24 atoms, 54 k-points, 4 steps) to 74 s (48 atoms, 27 k-points, 4 steps) on 16 vCPUs (Intel Xeon), summing to 4.3 min.", "r²SCAN single point, 9 runs: from 24 s (12 atoms, 1,144 k-points) to 2.9 min (48 atoms, 65 k-points, cell with vacuum) on 16 vCPUs (Intel Xeon), summing to 10 min.", "Together these used 5.6 vCPU-hours.", "These runs were for 5 cuts of its faces together."]}}